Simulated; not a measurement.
{"formula": "C8H20N10Ni", "space_group": "P2_1/c", "property": "Bader charges", "method": {"name": "r²SCAN+rVV10, with Bader's analysis of the density", "program": "our DFT code", "known_error": "In our tests on over 100 crystals, our DFT code's and VASP's mean charges of an element differed by 0.01 e in the median, and by about 0.3 e at most, in perchlorates, where our DFT code's match a calculation with all the electrons."}, "notes": ["Sites are numbered by element in the order of the structure's list, and are given only where an element's atoms differ by 0.05 e or more.", "A Bader charge is not an oxidation state: in a salt it's usually smaller, and in an alloy it also counts how the atoms share the space.", "Our own script averages the atoms' charges, and gives any maximum of the density on a bond between two like atoms of a non-metal or metalloid to those atoms.", "The remaining notes are on the crystal's structure and ground state.", "In a crystal of molecules, the gap in r²SCAN+rVV10 was typically 35 to 45% narrower than by G₀W₀ in our tests."], "values": {"mean_charges_e": {"Ni": 0.96, "C": 0.99, "N": -1.28, "H": 0.19}, "charges_of_unlike_sites_e": {"C1": 1.69, "C2": 1.64, "C3": 0.3, "C4": 0.34, "N1": -1.26, "N2": -1.3, "N3": -1.34, "N4": -1.27, "N5": -1.21, "H1": 0.45, "H2": 0.43, "H3": 0.43, "H4": 0.39, "H5": 0.05, "H6": 0.03, "H7": 0.04, "H8": 0.05, "H9": 0.03, "H10": 0.04}, "mean_basin_volumes_Å3": {"Ni": 13.4, "C": 6.8, "N": 14.1, "H": 5.0}}, "structure": {"cell": {"a": 6.322, "b": 8.969, "c": 11, "beta": 98.18}, "sites": [["Ni", "2a", 0, 0, 0], ["C", "4e", 0.0353, 0.1079, 0.2457], ["C", "4e", 0.2634, 0.2266, 0.1284], ["C", "4e", 0.443, 0.6763, 0.9694], ["C", "4e", 0.4602, 0.6171, 0.7556], ["N", "4e", 0.0152, 0.594, 0.1374], ["N", "4e", 0.041, 0.5099, 0.3381], ["N", "4e", 0.1729, 0.2196, 0.2317], ["N", "4e", 0.2075, 0.1446, 0.029], ["N", "4e", 0.423, 0.1676, 0.6278], ["H", "4e", 0.0157, 0.1833, 0.4187], ["H", "4e", 0.1112, 0.0797, 0.8022], ["H", "4e", 0.1442, 0.5317, 0.1259], ["H", "4e", 0.2995, 0.1616, 0.9623], ["H", "4e", 0.3255, 0.5869, 0.955], ["H", "4e", 0.3411, 0.699, 0.7159], ["H", "4e", 0.3563, 0.717, 0.4678], ["H", "4e", 0.3777, 0.5145, 0.7724], ["H", "4e", 0.4319, 0.0934, 0.8102], ["H", "4e", 0.4629, 0.161, 0.4401]], "relaxed_in": "r²SCAN+rVV10", "starting_structure": "a measured one from the Crystallography Open Database"}, "ground_state": {"method": "r²SCAN+rVV10", "program": "our DFT code", "energy_above_hull_meV_per_atom": 80, "magnetic_order": "none"}, "run_times": {"this_property": ["Our DFT code, r²SCAN+rVV10 single point with Bader charges (78 atoms, 72 k-points): 59 s on 16 vCPUs (Intel Xeon)."]}}